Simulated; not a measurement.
{"formula": "K3VS4", "space_group": "Pnma", "property": "infrared spectrum", "method": {"name": "r²SCAN+rVV10, from the harmonic vibrations at Γ and the Born charges, with the response to a field in r²SCAN", "program": "dft", "known_error": "In our tests of r²SCAN on 200 measured infrared and Raman lines of 41 crystals, half of the frequencies were within 1.6% and nine in ten within 7%, soft ones worst, but no intensity was compared with a measurement."}, "notes": ["By symmetry, the optical modes are 14Ag + 10B1g + 14B2g + 10B3g, seen in Raman spectra alone; 13B1u + 9B2u + 13B3u, seen in infrared spectra alone; and 10Au, seen in neither.", "Only a few kinds of bond are examined in naming a mode's motion, so it may also stretch others.", "The lines are at their harmonic, transverse frequencies. Stability away from Γ wasn't calculated. Intensities are areas, averaged over directions and for a mole of the formula as it's written. A relative one has the largest as 100, and is null where symmetry forbids the line. Brackets give the direction of the field that is absorbed. Only the main shares of the kinetic energy are given.", "The remaining notes are on the crystal's structure and ground state.", "The gap in r²SCAN+rVV10 is typically 20 to 30% too narrow, by our tests."], "structure": {"cell": {"a": 9.075, "b": 10.456, "c": 9.077}, "sites": [["K", "4c", 0.1398, 0.25, 0.0886], ["K", "8d", 0.0507, 0.5437, 0.2924], ["V", "4c", 0.2163, 0.25, 0.5165], ["S", "4c", -0.0024, 0.25, 0.4232], ["S", "4c", 0.199, 0.25, 0.752], ["S", "8d", 0.1692, 0.5805, 0.9494]], "relaxed_in": "r²SCAN+rVV10", "starting_structure": "a measured one from the Crystallography Open Database"}, "values": {"infrared_active_lines": 35, "strongest_line_cm-1": 487, "its_intensity_km_per_mol": 507, "total_intensity_km_per_mol": 1903, "highest_polar_longitudinal_frequency_cm-1": 517, "lines": [{"frequency_cm-1": 39, "symmetry": "B3g", "relative_intensity": null, "raman_active": true, "kinetic_energy": "K 63%, S 30%"}, {"frequency_cm-1": 39, "symmetry": "B1g", "relative_intensity": null, "raman_active": true, "kinetic_energy": "K 54%, S 44%"}, {"frequency_cm-1": 55, "symmetry": "B1u (∥ c)", "relative_intensity": 0, "raman_active": false, "kinetic_energy": "S 42%, K 39%, V 19%", "motion": "shifts VS₄ groups"}, {"frequency_cm-1": 57, "symmetry": "Au", "relative_intensity": null, "raman_active": false, "kinetic_energy": "S 67%, K 30%", "motion": "turns VS₄ groups"}, {"frequency_cm-1": 58, "symmetry": "Au", "relative_intensity": null, "raman_active": false, "kinetic_energy": "K 67%, S 24%"}, {"frequency_cm-1": 58, "symmetry": "B2u (∥ b)", "relative_intensity": 11, "raman_active": false, "kinetic_energy": "K 62%, S 35%"}, {"frequency_cm-1": 61, "symmetry": "B2g", "relative_intensity": null, "raman_active": true, "kinetic_energy": "S 47%, K 31%, V 22%", "motion": "shifts VS₄ groups"}, {"frequency_cm-1": 70, "symmetry": "B3g", "relative_intensity": null, "raman_active": true, "kinetic_energy": "S 57%, K 35%"}, {"frequency_cm-1": 71, "symmetry": "Ag", "relative_intensity": null, "raman_active": true, "kinetic_energy": "K 47%, S 36%, V 17%"}, {"frequency_cm-1": 73, "symmetry": "Ag", "relative_intensity": null, "raman_active": true, "kinetic_energy": "S 46%, K 33%, V 21%", "motion": "shifts VS₄ groups"}, {"frequency_cm-1": 74, "symmetry": "Au", "relative_intensity": null, "raman_active": false, "kinetic_energy": "K 51%, S 37%"}, {"frequency_cm-1": 77, "symmetry": "B2u (∥ b)", "relative_intensity": 0, "raman_active": false, "kinetic_energy": "S 57%, K 43%", "motion": "turns VS₄ groups"}, {"frequency_cm-1": 78, "symmetry": "B2g", "relative_intensity": null, "raman_active": true, "kinetic_energy": "K 51%, S 37%"}, {"frequency_cm-1": 79, "symmetry": "Ag", "relative_intensity": null, "raman_active": true, "kinetic_energy": "S 51%, K 46%"}, {"frequency_cm-1": 80, "symmetry": "B3u (∥ a)", "relative_intensity": 0, "raman_active": false, "kinetic_energy": "K 78%, S 22%"}, {"frequency_cm-1": 82, "symmetry": "B1g", "relative_intensity": null, "raman_active": true, "kinetic_energy": "K 54%, S 41%"}, {"frequency_cm-1": 85, "symmetry": "B1u (∥ c)", "relative_intensity": 0, "raman_active": false, "kinetic_energy": "K 53%, S 45%"}, {"frequency_cm-1": 86, "symmetry": "B3g", "relative_intensity": null, "raman_active": true, "kinetic_energy": "S 50%, K 42%"}, {"frequency_cm-1": 87, "symmetry": "B3u (∥ a)", "relative_intensity": 0, "raman_active": false, "kinetic_energy": "S 47%, K 29%, V 24%", "motion": "shifts VS₄ groups"}, {"frequency_cm-1": 90, "symmetry": "B1g", "relative_intensity": null, "raman_active": true, "kinetic_energy": "S 58%, K 37%"}, {"frequency_cm-1": 92, "symmetry": "B2g", "relative_intensity": null, "raman_active": true, "kinetic_energy": "S 50%, K 43%"}, {"frequency_cm-1": 94, "symmetry": "B2u (∥ b)", "relative_intensity": 0, "raman_active": false, "kinetic_energy": "S 59%, K 41%", "motion": "turns VS₄ groups"}, {"frequency_cm-1": 95, "symmetry": "B3u (∥ a)", "relative_intensity": 2, "raman_active": false, "kinetic_energy": "K 72%, S 28%"}, {"frequency_cm-1": 95, "symmetry": "Ag", "relative_intensity": null, "raman_active": true, "kinetic_energy": "K 84%"}, {"frequency_cm-1": 97, "symmetry": "Au", "relative_intensity": null, "raman_active": false, "kinetic_energy": "K 71%, S 29%"}, {"frequency_cm-1": 99, "symmetry": "B1g", "relative_intensity": null, "raman_active": true, "kinetic_energy": "S 45%, K 44%"}, {"frequency_cm-1": 101, "symmetry": "B2u (∥ b)", "relative_intensity": 5, "raman_active": false, "kinetic_energy": "K 85%"}, {"frequency_cm-1": 102, "symmetry": "Au", "relative_intensity": null, "raman_active": false, "kinetic_energy": "S 66%, K 33%", "motion": "turns VS₄ groups"}, {"frequency_cm-1": 110, "symmetry": "B1g", "relative_intensity": null, "raman_active": true, "kinetic_energy": "K 93%"}, {"frequency_cm-1": 111, "symmetry": "Ag", "relative_intensity": null, "raman_active": true, "kinetic_energy": "K 87%"}, {"frequency_cm-1": 112, "symmetry": "B3u (∥ a)", "relative_intensity": 6, "raman_active": false, "kinetic_energy": "K 58%, S 39%"}, {"frequency_cm-1": 112, "symmetry": "B1u (∥ c)", "relative_intensity": 2, "raman_active": false, "kinetic_energy": "K 69%, S 29%"}, {"frequency_cm-1": 114, "symmetry": "B3g", "relative_intensity": null, "raman_active": true, "kinetic_energy": "S 91%", "motion": "turns VS₄ groups"}, {"frequency_cm-1": 115, "symmetry": "B1u (∥ c)", "relative_intensity": 4, "raman_active": false, "kinetic_energy": "K 74%, S 20%"}, {"frequency_cm-1": 115, "symmetry": "B2g", "relative_intensity": null, "raman_active": true, "kinetic_energy": "K 76%, S 21%"}, {"frequency_cm-1": 116, "symmetry": "B3g", "relative_intensity": null, "raman_active": true, "kinetic_energy": "K 87%"}, {"frequency_cm-1": 121, "symmetry": "B2g", "relative_intensity": null, "raman_active": true, "kinetic_energy": "K 85%"}, {"frequency_cm-1": 129, "symmetry": "Au", "relative_intensity": null, "raman_active": false, "kinetic_energy": "K 85%"}, {"frequency_cm-1": 129, "symmetry": "Ag", "relative_intensity": null, "raman_active": true, "kinetic_energy": "K 48%, S 42%"}, {"frequency_cm-1": 129, "symmetry": "B1u (∥ c)", "relative_intensity": 23, "raman_active": false, "kinetic_energy": "K 62%, S 31%"}, {"frequency_cm-1": 130, "symmetry": "B2g", "relative_intensity": null, "raman_active": true, "kinetic_energy": "K 66%, S 24%"}, {"frequency_cm-1": 131, "symmetry": "B3g", "relative_intensity": null, "raman_active": true, "kinetic_energy": "K 83%"}, {"frequency_cm-1": 135, "symmetry": "B3g", "relative_intensity": null, "raman_active": true, "kinetic_energy": "K 67%, S 32%"}, {"frequency_cm-1": 136, "symmetry": "B1g", "relative_intensity": null, "raman_active": true, "kinetic_energy": "K 59%, S 41%"}, {"frequency_cm-1": 137, "symmetry": "B2u (∥ b)", "relative_intensity": 0, "raman_active": false, "kinetic_energy": "K 63%, S 37%"}, {"frequency_cm-1": 138, "symmetry": "B2g", "relative_intensity": null, "raman_active": true, "kinetic_energy": "K 67%, S 27%"}, {"frequency_cm-1": 140, "symmetry": "B3u (∥ a)", "relative_intensity": 12, "raman_active": false, "kinetic_energy": "K 62%, S 31%"}, {"frequency_cm-1": 141, "symmetry": "B1g", "relative_intensity": null, "raman_active": true, "kinetic_energy": "S 47%, K 42%"}, {"frequency_cm-1": 141, "symmetry": "Ag", "relative_intensity": null, "raman_active": true, "kinetic_energy": "K 71%, S 28%"}, {"frequency_cm-1": 143, "symmetry": "B3u (∥ a)", "relative_intensity": 2, "raman_active": false, "kinetic_energy": "K 77%, S 19%"}, {"frequency_cm-1": 145, "symmetry": "B1u (∥ c)", "relative_intensity": 0, "raman_active": false, "kinetic_energy": "K 85%"}, {"frequency_cm-1": 146, "symmetry": "B2g", "relative_intensity": null, "raman_active": true, "kinetic_energy": "K 55%, S 43%"}, {"frequency_cm-1": 153, "symmetry": "Ag", "relative_intensity": null, "raman_active": true, "kinetic_energy": "K 64%, S 34%"}, {"frequency_cm-1": 154, "symmetry": "B3u (∥ a)", "relative_intensity": 14, "raman_active": false, "kinetic_energy": "K 69%, S 22%"}, {"frequency_cm-1": 156, "symmetry": "B2u (∥ b)", "relative_intensity": 21, "raman_active": false, "kinetic_energy": "K 62%, S 28%"}, {"frequency_cm-1": 159, "symmetry": "B1u (∥ c)", "relative_intensity": 4, "raman_active": false, "kinetic_energy": "K 66%, S 28%"}, {"frequency_cm-1": 167, "symmetry": "Au", "relative_intensity": null, "raman_active": false, "kinetic_energy": "K 55%, S 39%"}, {"frequency_cm-1": 184, "symmetry": "B1u (∥ c)", "relative_intensity": 3, "raman_active": false, "kinetic_energy": "S 86%", "motion": "bends VS₄ groups"}, {"frequency_cm-1": 188, "symmetry": "B3u (∥ a)", "relative_intensity": 0, "raman_active": false, "kinetic_energy": "S 90%", "motion": "bends VS₄ groups"}, {"frequency_cm-1": 188, "symmetry": "Au", "relative_intensity": null, "raman_active": false, "kinetic_energy": "S 92%", "motion": "bends VS₄ groups"}, {"frequency_cm-1": 189, "symmetry": "B2u (∥ b)", "relative_intensity": 0, "raman_active": false, "kinetic_energy": "S 96%", "motion": "bends VS₄ groups"}, {"frequency_cm-1": 190, "symmetry": "B2g", "relative_intensity": null, "raman_active": true, "kinetic_energy": "S 75%, K 17%", "motion": "bends VS₄ groups"}, {"frequency_cm-1": 190, "symmetry": "Ag", "relative_intensity": null, "raman_active": true, "kinetic_energy": "S 78%, K 15%", "motion": "bends VS₄ groups"}, {"frequency_cm-1": 198, "symmetry": "B1g", "relative_intensity": null, "raman_active": true, "kinetic_energy": "S 86%", "motion": "bends VS₄ groups"}, {"frequency_cm-1": 201, "symmetry": "B3g", "relative_intensity": null, "raman_active": true, "kinetic_energy": "S 88%", "motion": "bends VS₄ groups"}, {"frequency_cm-1": 206, "symmetry": "B3u (∥ a)", "relative_intensity": 0, "raman_active": false, "kinetic_energy": "S 80%, V 19%", "motion": "bends VS₄ groups"}, {"frequency_cm-1": 209, "symmetry": "Ag", "relative_intensity": null, "raman_active": true, "kinetic_energy": "S 82%", "motion": "bends VS₄ groups"}, {"frequency_cm-1": 210, "symmetry": "B1u (∥ c)", "relative_intensity": 0, "raman_active": false, "kinetic_energy": "S 83%", "motion": "bends VS₄ groups"}, {"frequency_cm-1": 211, "symmetry": "Au", "relative_intensity": null, "raman_active": false, "kinetic_energy": "S 86%", "motion": "bends VS₄ groups"}, {"frequency_cm-1": 212, "symmetry": "Ag", "relative_intensity": null, "raman_active": true, "kinetic_energy": "S 84%", "motion": "bends VS₄ groups"}, {"frequency_cm-1": 214, "symmetry": "B2g", "relative_intensity": null, "raman_active": true, "kinetic_energy": "S 81%, V 16%", "motion": "bends VS₄ groups"}, {"frequency_cm-1": 216, "symmetry": "B3u (∥ a)", "relative_intensity": 2, "raman_active": false, "kinetic_energy": "S 81%", "motion": "bends VS₄ groups"}, {"frequency_cm-1": 216, "symmetry": "B2g", "relative_intensity": null, "raman_active": true, "kinetic_energy": "S 83%", "motion": "bends VS₄ groups"}, {"frequency_cm-1": 217, "symmetry": "B1g", "relative_intensity": null, "raman_active": true, "kinetic_energy": "S 82%", "motion": "bends VS₄ groups"}, {"frequency_cm-1": 217, "symmetry": "B1u (∥ c)", "relative_intensity": 0, "raman_active": false, "kinetic_energy": "S 83%", "motion": "bends VS₄ groups"}, {"frequency_cm-1": 218, "symmetry": "B2u (∥ b)", "relative_intensity": 0, "raman_active": false, "kinetic_energy": "S 85%", "motion": "bends VS₄ groups"}, {"frequency_cm-1": 222, "symmetry": "B3g", "relative_intensity": null, "raman_active": true, "kinetic_energy": "S 81%, V 15%", "motion": "bends VS₄ groups"}, {"frequency_cm-1": 424, "symmetry": "B3u (∥ a)", "relative_intensity": 0, "raman_active": false, "kinetic_energy": "S 100%", "motion": "stretches V–S symmetrically"}, {"frequency_cm-1": 424, "symmetry": "B1u (∥ c)", "relative_intensity": 0, "raman_active": false, "kinetic_energy": "S 99%", "motion": "stretches V–S symmetrically"}, {"frequency_cm-1": 424, "symmetry": "B2g", "relative_intensity": null, "raman_active": true, "kinetic_energy": "S 99%", "motion": "stretches V–S symmetrically"}, {"frequency_cm-1": 425, "symmetry": "Ag", "relative_intensity": null, "raman_active": true, "kinetic_energy": "S 99%", "motion": "stretches V–S symmetrically"}, {"frequency_cm-1": 482, "symmetry": "B3u (∥ a)", "relative_intensity": 56, "raman_active": false, "kinetic_energy": "V 52%, S 48%", "motion": "stretches V–S antisymmetrically"}, {"frequency_cm-1": 483, "symmetry": "Ag", "relative_intensity": null, "raman_active": true, "kinetic_energy": "V 51%, S 48%", "motion": "stretches V–S antisymmetrically"}, {"frequency_cm-1": 486, "symmetry": "B1u (∥ c)", "relative_intensity": 61, "raman_active": false, "kinetic_energy": "V 53%, S 47%", "motion": "stretches V–S antisymmetrically"}, {"frequency_cm-1": 487, "symmetry": "B2u (∥ b)", "relative_intensity": 100, "raman_active": false, "kinetic_energy": "V 54%, S 46%", "motion": "stretches V–S antisymmetrically"}, {"frequency_cm-1": 489, "symmetry": "B2g", "relative_intensity": null, "raman_active": true, "kinetic_energy": "V 50%, S 50%", "motion": "stretches V–S antisymmetrically"}, {"frequency_cm-1": 490, "symmetry": "Ag", "relative_intensity": null, "raman_active": true, "kinetic_energy": "V 52%, S 48%", "motion": "stretches V–S antisymmetrically"}, {"frequency_cm-1": 491, "symmetry": "Au", "relative_intensity": null, "raman_active": false, "kinetic_energy": "V 54%, S 46%", "motion": "stretches V–S antisymmetrically"}, {"frequency_cm-1": 495, "symmetry": "B1u (∥ c)", "relative_intensity": 24, "raman_active": false, "kinetic_energy": "S 50%, V 50%", "motion": "stretches V–S antisymmetrically"}, {"frequency_cm-1": 501, "symmetry": "B3u (∥ a)", "relative_intensity": 22, "raman_active": false, "kinetic_energy": "V 50%, S 50%", "motion": "stretches V–S antisymmetrically"}, {"frequency_cm-1": 505, "symmetry": "B3g", "relative_intensity": null, "raman_active": true, "kinetic_energy": "V 52%, S 48%", "motion": "stretches V–S antisymmetrically"}, {"frequency_cm-1": 509, "symmetry": "B2g", "relative_intensity": null, "raman_active": true, "kinetic_energy": "S 50%, V 49%", "motion": "stretches V–S antisymmetrically"}, {"frequency_cm-1": 510, "symmetry": "B1g", "relative_intensity": null, "raman_active": true, "kinetic_energy": "V 50%, S 50%", "motion": "stretches V–S antisymmetrically"}]}, "ground_state": {"method": "r²SCAN+rVV10", "program": "dft", "energy_above_hull_meV_per_atom": 0, "magnetic_order": "none"}, "notes_on_the_results": {"notes": ["The Born charges, as means over directions and each element's atoms, are 1.20 for K, 2.39 for V and −1.50 for S. A line's dipole needn't follow from the mean Born charges, since their principal values run from 0.86 to 1.53 for K and from −3.08 to −0.67 for S."]}, "run_times": {"this_property": ["r²SCAN+rVV10 finite-difference Γ-point phonons with their ground state (32 atoms, 3×3×3 k-mesh): 4.5 min on 16 vCPUs (Intel Xeon).", "r²SCAN DFPT permittivity and Born charges with their ground state (32 atoms, 3×3×3 k-mesh, further k-points of its own for the field's response): 33 s on 16 vCPUs (Intel Xeon).", "Together these used 81 vCPU-minutes."]}}